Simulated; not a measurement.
{"material": "Ag(111) on SnO₂(101) (rutile structure)", "family": "metal films on oxides and halides", "design": {"metal": "Ag(111)", "substrate": "SnO2(101)"}, "interface": "Ag(111) on SnO₂(101) (rutile structure)", "metal_structure": "fcc", "model": "A clean film on a clean face, at 0 K. It is strained to a common cell with at least six of its atoms to a layer, and never to a smaller one or a multiple of that, even where the two lattices match, so it usually meets the face at many different sites. The work of adhesion is the work to part them, or twice the metal's surface energy if that is less. The contact angle follows from it by the Young–Dupré equation.", "method": "r²SCAN+rVV10 with PAW at 450 eV, in the DFT code. The learned potential PET-MAD searched for the face's reconstruction and the film's placing, and DFT relaxed the lowest that it found, with the ceramic's lower half held and the film's outer layers rigid. There is no dipole correction. Each material's crystal and surface energy, and an insulator's band edges, were calculated once beforehand, and aren't among this design's timed runs.", "check_against_measurements": {"summary": "The work of adhesion was compared with published wetting, mostly read at second hand (Harding 1970, Ogino 1973, Li 1992, Gladkikh 2015, and others). Nearly all is of liquid drops, whose works were divided by 0.78, the median ratio of the liquids' measured tensions to the calculated surface energies. On 46 pairs, changes were 0.73 J/m² off, against 0.84 for predicting none, but changes of substrate alone were no better than predicting none, and Fe, Co and Ni on silica came out about 1 J/m² too low. So the least change is supported only for a change of metal. A single contact angle, fitted to all pairs, does better, at 0.60. Pairs that reacted in the laboratory were left out, though some are allowed here, such as Ti on MgO. The angle was not scored, and the height and the barrier are unchecked. Three pairs that were found later, on Y₂O₃ and BaTiO₃, were missed by 0.4 to 0.6 J/m², and leave those figures nearly as they are. Only 16 of the listed crystals were compared, so the rest are unchecked, as are films of Sb, Bi and compounds.", "properties": {"work of adhesion": {"bar": "missed, with an error in a change of 0.73 J/m² where at most 0.45 was allowed, and 73% of signs right where 80% were needed", "least_change_taken_as_resolved": "0.8 J/m²"}}, "failed": {"a work of adhesion's change between two substrates": "an error in a change of 0.68 J/m², against a bar of 0.45 and 0.60 for predicting no change"}}, "warnings": ["A barrier below about 1 eV may be no barrier at all, since r²SCAN's Fermi level stops near its own conduction edge, which lies up to 0.8 eV below HSE06's."], "caution": "Some of these results are doubtful; see the notes after them.", "work_of_adhesion_J_per_m2": 1.27, "work_to_part_J_per_m2": 1.27, "work_to_part_before_sides_relax_J_per_m2": 1.46, "work_to_part_by_PET_MAD_J_per_m2": 0.85, "given_back_as_sides_relax_J_per_m2": {"film": 0.02, "ceramic": 0.17}, "contact_angle_degrees": 89, "metal_surface_energy_J_per_m2": 1.24, "ceramic_surface_energy_mean_of_both_faces_J_per_m2": 1.94, "first_layer_above_highest_ceramic_atom_angstrom": 1.98, "first_layer_to_nearest_ceramic_atom": {"Ag–O": {"least_angstrom": 2.24, "mean_angstrom": 2.56, "film_atoms": 15, "film_atoms_near_the_least": 11, "near_means_within_angstrom": 0.35}, "Ag–Sn": {"least_angstrom": 2.96, "mean_angstrom": 3.29, "film_atoms": 15, "film_atoms_near_the_least": 7, "near_means_within_angstrom": 0.35}}, "in_the_top_angstrom_of_a_cell_of_the_bare_face": "2 O and 2 Sn", "area_angstrom2": 108.6, "film_principal_strains": [0.0329, -0.0251], "angle_as_laid_between_film_shortest_in_plane_bond_and_face_shortest_repeat_degrees": 7.6, "k_mesh": [4, 2, 1], "electron_barrier_with_HSE06_edges_eV": -0.12, "ceramic_HSE06_gap_on_its_mesh_eV": 2.92, "barrier_range_over_the_middle_atoms_eV": 0.23, "barrier_definition": "The bulk's HSE06 conduction edge, lined up on the electrostatic potential at the slab's middle atoms, less the slab's r²SCAN+rVV10 Fermi level. The range is the span of those atoms' line-ups. That span is between single sites of a thin, relaxed slab, and isn't the mean's error. In 173 test designs the innermost atoms alone moved the mean by at most about 0.25 eV.", "bulk_HSE06_and_r2SCAN_edges_seconds_on_16_CPUs": 33, "structure_relaxed_by_PET_MAD": {"cell_angstrom": [[-5.723, 4.746, 0.0], [-11.445, -9.492, 0.0], [0.0, 0.0, 29.827]], "elements": ["O", "O", "O", "O", "O", "O", "O", "O", "Sn", "Sn", "Sn", "Sn", "Sn", "Sn", "Sn", "Sn", "O", "O", "O", "O", "O", "O", "O", "O", "O", "O", "O", "O", "O", "O", "O", "O", "Sn", "Sn", "Sn", "Sn", "Sn", "Sn", "Sn", "Sn", "O", "O", "O", "O", "O", "O", "O", "O", "O", "O", "O", "O", "O", "O", "O", "O", "Sn", "Sn", "Sn", "Sn", "Sn", "Sn", "Sn", "Sn", "O", "O", "O", "O", "O", "O", "O", "O", "O", "O", "O", "O", "O", "O", "O", "O", "Sn", "Sn", "Sn", "Sn", "Sn", "Sn", "Sn", "Sn", "O", "O", "O", "O", "O", "O", "O", "O", "Ag", "Ag", "Ag", "Ag", "Ag", "Ag", "Ag", "Ag", "Ag", "Ag", "Ag", "Ag", "Ag", "Ag", "Ag", "Ag", "Ag", "Ag", "Ag", "Ag", "Ag", "Ag", "Ag", "Ag", "Ag", "Ag", "Ag", "Ag", "Ag", "Ag", "Ag", "Ag", "Ag", "Ag", "Ag", "Ag", "Ag", "Ag", "Ag", "Ag", "Ag", "Ag", "Ag", "Ag", "Ag", "Ag", "Ag", "Ag", "Ag", "Ag", "Ag", "Ag", "Ag", "Ag", "Ag", "Ag", "Ag", "Ag", "Ag", "Ag"], "positions_angstrom": [[-10.462, -1.494, 5.5], [-10.462, -6.24, 5.5], [-4.739, 3.252, 5.5], [-4.739, -1.494, 5.5], [-7.601, -0.881, 5.5], [-7.601, -5.627, 5.5], [-13.323, -5.627, 5.5], [-1.878, -0.881, 5.5], [-6.362, -2.191, 6.372], [-12.085, -2.191, 6.372], [-12.085, -6.936, 6.372], [-6.362, 2.555, 6.372], [-9.223, -4.93, 6.372], [-14.946, -4.93, 6.372], [-3.501, -0.184, 6.372], [-9.223, -0.184, 6.372], [-8.072, -3.282, 7.063], [-13.795, -3.282, 7.063], [-2.35, 1.464, 7.063], [-8.072, 1.464, 7.063], [-10.933, -3.838, 7.063], [-10.933, -8.584, 7.063], [-5.211, 0.908, 7.063], [-5.211, -3.838, 7.063], [-6.555, -1.454, 8.25], [-12.278, -1.454, 8.25], [-12.278, -6.2, 8.25], [-6.555, 3.292, 8.25], [-9.416, -0.92, 8.251], [-9.416, -5.666, 8.251], [-15.139, -5.666, 8.251], [-3.694, -0.92, 8.251], [-8.227, -2.419, 8.975], [-13.949, -2.419, 8.975], [-13.949, -7.165, 8.975], [-8.227, 2.327, 8.975], [-11.088, -4.701, 8.975], [-16.811, -4.701, 8.975], [-5.366, 0.045, 8.975], [-11.088, 0.045, 8.975], [-7.017, -3.824, 9.797], [-12.74, -3.824, 9.797], [-1.295, 0.922, 9.797], [-7.017, 0.922, 9.797], [-9.879, -3.295, 9.797], [-9.879, -8.041, 9.797], [-4.156, 1.451, 9.797], [-4.156, -3.295, 9.797], [-11.194, -0.895, 10.87], [-11.188, -5.624, 10.865], [-5.457, 3.879, 10.862], [-5.469, -0.88, 10.849], [-8.331, -1.514, 10.874], [-8.342, -6.238, 10.868], [-14.04, -6.233, 10.851], [-2.595, -1.476, 10.851], [-10.017, -2.38, 11.668], [-10.033, -7.094, 11.651], [-4.286, 2.406, 11.608], [-4.288, -2.334, 11.605], [-7.176, -4.771, 11.643], [-12.864, -4.768, 11.645], [-1.419, -0.01, 11.634], [-7.166, -0.031, 11.609], [-5.942, -3.286, 12.405], [-11.687, -3.292, 12.489], [-11.675, -8.057, 12.497], [-5.955, 1.452, 12.371], [-8.813, -3.838, 12.542], [-14.552, -3.847, 12.405], [-3.092, 0.926, 12.402], [-8.798, 0.96, 12.41], [-10.141, -1.426, 13.559], [-10.149, -6.244, 13.575], [-4.44, 3.226, 13.549], [-4.427, -1.463, 13.532], [-7.276, -0.842, 13.548], [-7.245, -5.615, 13.57], [-13.049, -5.709, 13.54], [-1.582, -0.905, 13.558], [-6.147, -2.438, 14.217], [-11.875, -2.419, 14.332], [-11.844, -7.214, 14.373], [-6.171, 2.246, 14.202], [-8.956, -4.72, 14.441], [-14.74, -4.688, 14.227], [-3.311, 0.114, 14.226], [-9.024, 0.14, 14.237], [-7.714, -3.14, 15.217], [-13.481, -3.406, 15.161], [-2.083, 1.383, 15.234], [-7.751, 1.458, 15.161], [-10.565, -3.667, 15.259], [-10.631, -8.745, 15.232], [-4.957, 0.874, 15.11], [-4.854, -3.718, 15.198], [-14.307, -3.619, 17.314], [-17.416, 0.107, 17.113], [-14.721, -0.799, 17.178], [-16.649, -5.514, 17.184], [-19.695, -1.733, 17.181], [-16.97, -2.612, 17.246], [-18.98, -7.373, 17.329], [-22.014, -3.595, 17.348], [-19.327, -4.591, 17.281], [-21.291, -9.312, 17.306], [-24.328, -5.49, 17.274], [-21.658, -6.438, 17.265], [-23.535, -11.177, 17.253], [-26.609, -7.348, 17.156], [-23.961, -8.368, 17.306], [-15.404, -2.278, 19.612], [-12.73, -3.237, 19.616], [-15.805, 0.567, 19.552], [-17.7, -4.155, 19.594], [-15.036, -5.127, 19.564], [-18.078, -1.31, 19.546], [-20.011, -6.052, 19.604], [-17.329, -6.989, 19.594], [-20.376, -3.207, 19.619], [-22.326, -7.967, 19.62], [-19.645, -8.91, 19.625], [-22.694, -5.114, 19.624], [-24.59, -9.878, 19.618], [-21.916, -10.83, 19.601], [-25.0, -7.024, 19.592], [-16.485, -0.942, 21.974], [-13.814, -1.891, 21.974], [-11.144, -2.84, 21.974], [-18.774, -2.84, 21.974], [-16.103, -3.789, 21.974], [-13.433, -4.739, 21.974], [-21.063, -4.739, 21.974], [-18.392, -5.688, 21.974], [-15.722, -6.637, 21.974], [-23.352, -6.637, 21.974], [-20.681, -7.586, 21.974], [-18.011, -8.535, 21.974], [-25.641, -8.535, 21.974], [-22.97, -9.485, 21.974], [-20.3, -10.434, 21.974], [-14.45, -3.473, 24.327], [-17.502, 0.324, 24.327], [-14.832, -0.625, 24.327], [-16.739, -5.371, 24.327], [-19.791, -1.575, 24.327], [-17.121, -2.524, 24.327], [-19.028, -7.27, 24.327], [-22.08, -3.473, 24.327], [-19.41, -4.422, 24.327], [-21.317, -9.168, 24.327], [-24.369, -5.371, 24.327], [-21.699, -6.32, 24.327], [-23.606, -11.066, 24.327], [-26.658, -7.27, 24.327], [-23.988, -8.219, 24.327]]}, "structure_relaxed_by_DFT": {"cell_angstrom": [[-5.723, 4.746, 0.0], [-11.445, -9.492, 0.0], [0.0, 0.0, 29.827]], "elements": ["O", "O", "O", "O", "O", "O", "O", "O", "Sn", "Sn", "Sn", "Sn", "Sn", "Sn", "Sn", "Sn", "O", "O", "O", "O", "O", "O", "O", "O", "O", "O", "O", "O", "O", "O", "O", "O", "Sn", "Sn", "Sn", "Sn", "Sn", "Sn", "Sn", "Sn", "O", "O", "O", "O", "O", "O", "O", "O", "O", "O", "O", "O", "O", "O", "O", "O", "Sn", "Sn", "Sn", "Sn", "Sn", "Sn", "Sn", "Sn", "O", "O", "O", "O", "O", "O", "O", "O", "O", "O", "O", "O", "O", "O", "O", "O", "Sn", "Sn", "Sn", "Sn", "Sn", "Sn", "Sn", "Sn", "O", "O", "O", "O", "O", "O", "O", "O", "Ag", "Ag", "Ag", "Ag", "Ag", "Ag", "Ag", "Ag", "Ag", "Ag", "Ag", "Ag", "Ag", "Ag", "Ag", "Ag", "Ag", "Ag", "Ag", "Ag", "Ag", "Ag", "Ag", "Ag", "Ag", "Ag", "Ag", "Ag", "Ag", "Ag", "Ag", "Ag", "Ag", "Ag", "Ag", "Ag", "Ag", "Ag", "Ag", "Ag", "Ag", "Ag", "Ag", "Ag", "Ag", "Ag", "Ag", "Ag", "Ag", "Ag", "Ag", "Ag", "Ag", "Ag", "Ag", "Ag", "Ag", "Ag", "Ag", "Ag"], "positions_angstrom": [[-10.462, -1.494, 5.5], [-10.462, -6.24, 5.5], [-4.739, 3.252, 5.5], [-4.739, -1.494, 5.5], [-7.601, -0.881, 5.5], [-7.601, -5.627, 5.5], [-13.323, -5.627, 5.5], [-1.878, -0.881, 5.5], [-6.362, -2.191, 6.372], [-12.085, -2.191, 6.372], [-12.085, -6.936, 6.372], [-6.362, 2.555, 6.372], [-9.223, -4.93, 6.372], [-14.946, -4.93, 6.372], [-3.501, -0.184, 6.372], [-9.223, -0.184, 6.372], [-8.072, -3.282, 7.063], [-13.795, -3.282, 7.063], [-2.35, 1.464, 7.063], [-8.072, 1.464, 7.063], [-10.933, -3.838, 7.063], [-10.933, -8.584, 7.063], [-5.211, 0.908, 7.063], [-5.211, -3.838, 7.063], [-6.555, -1.454, 8.25], [-12.278, -1.454, 8.25], [-12.278, -6.2, 8.25], [-6.555, 3.292, 8.25], [-9.416, -0.92, 8.251], [-9.416, -5.666, 8.251], [-15.139, -5.666, 8.251], [-3.694, -0.92, 8.251], [-8.227, -2.419, 8.975], [-13.949, -2.419, 8.975], [-13.949, -7.165, 8.975], [-8.227, 2.327, 8.975], [-11.088, -4.701, 8.975], [-16.811, -4.701, 8.975], [-5.366, 0.045, 8.975], [-11.088, 0.045, 8.975], [-7.017, -3.824, 9.797], [-12.74, -3.824, 9.797], [-1.295, 0.922, 9.797], [-7.017, 0.922, 9.797], [-9.879, -3.295, 9.797], [-9.879, -8.041, 9.797], [-4.156, 1.451, 9.797], [-4.156, -3.295, 9.797], [-11.187, -0.893, 10.846], [-11.185, -5.639, 10.839], [-5.462, 3.858, 10.835], [-5.467, -0.895, 10.832], [-8.326, -1.492, 10.842], [-8.325, -6.224, 10.842], [-14.044, -6.224, 10.832], [-2.604, -1.476, 10.837], [-10.003, -2.359, 11.653], [-10.003, -7.09, 11.647], [-4.276, 2.4, 11.625], [-4.287, -2.348, 11.633], [-7.146, -4.763, 11.652], [-12.86, -4.773, 11.642], [-1.418, -0.02, 11.636], [-7.149, -0.03, 11.628], [-5.951, -3.281, 12.44], [-11.671, -3.298, 12.439], [-11.666, -8.045, 12.437], [-5.958, 1.464, 12.379], [-8.819, -3.841, 12.464], [-14.536, -3.836, 12.415], [-3.083, 0.926, 12.418], [-8.811, 0.924, 12.407], [-10.141, -1.454, 13.533], [-10.142, -6.232, 13.553], [-4.421, 3.265, 13.517], [-4.403, -1.463, 13.52], [-7.277, -0.88, 13.528], [-7.269, -5.65, 13.541], [-13.008, -5.677, 13.524], [-1.546, -0.877, 13.542], [-6.117, -2.414, 14.287], [-11.86, -2.443, 14.284], [-11.847, -7.218, 14.297], [-6.141, 2.289, 14.221], [-8.972, -4.692, 14.34], [-14.717, -4.688, 14.254], [-3.278, 0.091, 14.265], [-8.995, 0.096, 14.256], [-7.741, -3.247, 15.16], [-13.473, -3.342, 15.136], [-2.062, 1.474, 15.188], [-7.747, 1.476, 15.106], [-10.584, -3.75, 15.204], [-10.635, -8.666, 15.182], [-4.934, 0.901, 15.072], [-4.859, -3.787, 15.169], [-14.319, -3.622, 17.267], [-17.404, 0.118, 17.11], [-14.71, -0.807, 17.176], [-16.66, -5.531, 17.088], [-19.705, -1.712, 17.07], [-16.979, -2.635, 17.225], [-18.979, -7.375, 17.263], [-22.002, -3.598, 17.292], [-19.326, -4.604, 17.204], [-21.248, -9.332, 17.251], [-24.297, -5.506, 17.128], [-21.651, -6.436, 17.121], [-23.514, -11.187, 17.22], [-26.571, -7.365, 17.097], [-23.916, -8.384, 17.248], [-15.406, -2.281, 19.55], [-12.724, -3.237, 19.538], [-15.795, 0.576, 19.48], [-17.705, -4.166, 19.516], [-15.047, -5.138, 19.477], [-18.094, -1.319, 19.474], [-20.022, -6.059, 19.513], [-17.33, -6.997, 19.514], [-20.366, -3.209, 19.526], [-22.297, -7.956, 19.523], [-19.626, -8.922, 19.531], [-22.691, -5.126, 19.522], [-24.578, -9.87, 19.545], [-21.899, -10.834, 19.525], [-24.973, -7.02, 19.499], [-16.48, -0.926, 21.865], [-13.81, -1.875, 21.865], [-11.139, -2.825, 21.865], [-18.77, -2.825, 21.865], [-16.099, -3.774, 21.865], [-13.428, -4.723, 21.865], [-21.058, -4.723, 21.865], [-18.388, -5.672, 21.865], [-15.718, -6.621, 21.865], [-23.348, -6.621, 21.865], [-20.677, -7.571, 21.865], [-18.006, -8.52, 21.865], [-25.637, -8.52, 21.865], [-22.966, -9.469, 21.865], [-20.296, -10.418, 21.865], [-14.446, -3.457, 24.218], [-17.498, 0.339, 24.218], [-14.827, -0.61, 24.218], [-16.735, -5.356, 24.218], [-19.787, -1.559, 24.218], [-17.116, -2.508, 24.218], [-19.024, -7.254, 24.218], [-22.076, -3.457, 24.218], [-19.405, -4.406, 24.218], [-21.313, -9.152, 24.218], [-24.365, -5.356, 24.218], [-21.694, -6.305, 24.218], [-23.602, -11.051, 24.218], [-26.654, -7.254, 24.218], [-23.983, -8.203, 24.218]]}, "notes_on_the_results": {"known_limit": "The size of a negative barrier is unsure. Such a value says only that this method finds no barrier, with r²SCAN+rVV10's Fermi level above even HSE06's bulk conduction edge. Electrons can then enter the ceramic and bend its bands over 1 to 3 nm, so the value depends on the depth at which it's read, which here is the middle of a thin slab. On TiO₂ and titanates, and less so on NaTaO₃ and WO₃, a negative value may come more from the line-up than from bending, as it depends on which atoms place the edge. Which atoms place the edge correctly wasn't established."}, "run_times": ["search of a film's placings with PET-MAD (156 atoms): 87 s on 16 vCPUs (AMD EPYC).", "r²SCAN+rVV10 relaxation of a slab, 5 runs (60 to 156 atoms): 67 to 889 s each on 16 vCPUs (AMD EPYC).", "r²SCAN+rVV10 levels of a slab (156 atoms): 178 s on 16 vCPUs (AMD EPYC)."]}